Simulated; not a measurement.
{"formula": "LiScPuCl6", "space_group": "P-31c", "property": "magnetic ground state among collinear orders", "method": {"name": "r²SCAN+rVV10", "program": "dft", "known_error": "On compounds of Ce, Yb and the actinides in our tests, it told rightly whether a magnet has a net moment or is an antiferromagnet in 29 of 41, and gave moments to 30 of 43 that have no magnetic order."}, "notes": ["The moments are spins alone, and a site's is that within a sphere whose radius is about 0.4 of its atom's shortest bond.", "The values with spin–orbit coupling rest on a further run, with no atom moved and the spins started along c. All the others leave it out. A small change in an actinide's spin doesn't show that the coupling matters little.", "The polarisation is averaged over about 0.1 eV.", "A partly filled 5f shell has several states in r²SCAN, and a calculation can end in one that is up to 0.1 eV per atom above the lowest, with another gap and another ranking of the magnetic orders. In our tests, r²SCAN's volumes for metals with moments on plutonium ran from 6% too small to 10% too large.", "The moments on plutonium are the spins alone, without the orbital moment, which opposes the spin and is usually as large or larger. The real moments on plutonium, and their order, may be quite different, and in many such metals they vanish. With five 5f electrons plutonium's real moment is about 1 μB at most, and with six it is zero, so a larger spin here doesn't mean a larger real moment.", "Without a U, r²SCAN+rVV10 can turn an insulating oxide or halide with moments into a metal.", "r²SCAN+rVV10 can give a metal moments that are too large, or that the real one lacks, and can choose the wrong order."], "caution": "Some of these results are doubtful; see the notes after them.", "values": {"magnetic_order": "ferromagnetic", "kind_of_order_is_decided_in_this_method": true, "net_moment_μB_per_formula_unit": 6.0, "magnetisation_T": 0.32, "site_moments_μB": {"Sc": 0.21, "Pu": 5.29}, "spin_polarisation_at_fermi_level_percent": 100, "whole_band_gap_of_the_insulating_spin_eV": 5.02, "with_spin_orbit": {"sizes_of_spin_moments_μB": {"Sc": 0.26, "Pu": 5.08}, "net_spin_moment_μB_per_formula_unit": 5.86}, "without_it_on_the_same_k_points": {"sizes_of_spin_moments_μB": {"Sc": 0.21, "Pu": 5.28}, "net_spin_moment_μB_per_formula_unit": 6.0}, "list_of_orders_from_another_structure_or_filling": [{"order": "parallel spins", "energy_meV_per_magnetic_atom": 0}, {"order": "spins opposed in none of the Pu–Pu pairs at 6.13 Å, all at 6.41 Å and half at 6.48 Å", "energy_meV_per_magnetic_atom": 16.7}, {"order": "spins opposed in none of the Pu–Pu pairs at 6.13 Å, none at 6.41 Å and all at 6.48 Å", "energy_meV_per_magnetic_atom": 17.5}, {"order": "spins opposed in all of the Pu–Pu pairs at 6.13 Å, all at 6.41 Å and half at 6.48 Å", "energy_meV_per_magnetic_atom": 19.0}]}, "structure": {"cell": {"a": 6.46, "c": 12.268}, "sites": [["Li", "2c", "1/3", "2/3", 0.25], ["Sc", "2d", "2/3", "1/3", 0.25], ["Pu", "2b", 0, 0, 0], ["Cl", "12i", 0.0028, 0.358, 0.6335]], "relaxed_in": "r²SCAN+rVV10", "starting_structure": "a calculated one from the Alexandria database"}, "ground_state": {"method": "r²SCAN+rVV10", "program": "dft", "energy_above_hull_meV_per_atom": 38}, "notes_on_the_results": {"notes": ["By their coarse meshes of k-points, the list's energies can be several meV off.", "The runs in the list of orders had another structure, spin state or filling of the orbitals than the ground state, so their energies don't measure the coupling of its spins.", "This is the lowest state found from 14 collinear starts. The list's distances and energies, per Pu, are from rougher runs with fewer k-points, on one structure close to the final one. With the two compared states relaxed and with the full k-points, the best other state lies 16.9 meV per Pu higher. The list leaves out further states, from +19.4 up.", "Parallel spins gain 63 meV per Pu on leaving the crystal's symmetry, under which the electrons share a degenerate level's orbitals equally. That comes from filling some of those orbitals rather than others, together with the distortion, and mostly from the filling if the atoms hardly move.", "Spin–orbit coupling, which the search of orders leaves out, splits an f shell's levels by itself, so the real crystal may gain nothing by distorting.", "A distortion to a lower symmetry strains the crystal by up to 1.0% and shifts atoms by up to 0.02 Å, which is averaged out in the structure that is given.", "It is a half-metal, with its gap in the minority spin. DFT can miss strong correlation in the 5f bands of plutonium, so the real states at the Fermi level may be quite different.", "Spin–orbit coupling takes the ground state's density of states at the Fermi level from 0.38 to 0.59 per eV per atom. So large a change may come from a sharp peak, and is then unreliable."]}}